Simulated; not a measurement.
{"formula": "SrClF", "space_group": "P4/nmm", "property": "relaxed structure and ground state", "method": {"name": "PBE0", "program": "dft", "in_general": "The crystal is relaxed with density functional theory in a plane-wave PAW code, using PBE0, a hybrid functional with a quarter of exact exchange, with spin. DFT starts from a learned potential's guess (PET-MAD or PET-OMat) where that lies near the starting structure, and from the starting structure too where the guess goes far. A few collinear magnetic orders are tried wherever a moment survives, and the relaxation keeps the starting symmetry unless such an order lowers it. All this is at 0 K, for perfectly ordered crystals, without zero-point energy, spin–orbit coupling, a Hubbard U or long-range dispersion forces. Here r²SCAN relaxes each crystal first and searches its magnetic orders. PBE0 then relaxes it again on a coarser k-mesh, and its energy is corrected to the usual mesh by the change that r²SCAN shows between the two. In HSE06, where we tested it, that leaves an error of about 2 meV per atom in an insulator, and up to 20 in a metal. Where both functionals give a crystal no moments and a gap of over 0.15 eV, and r²SCAN shows that the coarser mesh displaces its structure, that is corrected in the same way."}, "structure": {"origin_choice": 2, "cell": {"a": 4.136, "c": 7.001}, "sites": [["Sr", "2c", 0.25, 0.25, 0.1996], ["Cl", "2c", 0.25, 0.25, 0.6445], ["F", "2a", 0.75, 0.25, 0]], "relaxed_in": "PBE0", "starting_structure": "a measured one from the Crystallography Open Database", "before_relaxation": {"space_group": "P4/nmm", "origin_choice": 2, "cell": {"a": 4.126, "c": 6.958}, "sites": [["Sr", "2c", 0.25, 0.25, 0.2015], ["Cl", "2c", 0.25, 0.25, 0.6429], ["F", "2a", 0.75, 0.25, 0]]}}, "values": {"volume_Å3_per_atom": 19.96, "density_g_per_cm3": 3.94, "formation_energy_eV_per_atom": -3.435, "band_gap_eV": 8.11, "least_direct_gap_eV": 8.11, "magnetic_order": "none"}, "measured": ["Measured at an unlisted temperature: a = 4.126 Å and c = 6.958 Å (Sauvage, Acta Crystallographica B, 1974; COD 9013892). The relaxed volume is 1.1% larger. In the measured cell, the relaxed fractional coordinates put every atom within 0.02 Å of its measured place."], "notes_on_the_results": {"notes": ["Relaxed SrClF: space group P4/nmm, 6 atoms in the primitive cell, 19.96 Å³ per atom, 3.94 g/cm³", "Neighbours: Sr has 4 F at 2.50 Å and 5 Cl (1 at 3.11 and 4 at 3.12 Å). Cl has 5 Sr (1 at 3.11 and 4 at 3.12 Å). F has 4 Sr at 2.50 Å.", "Formation energy: −3.435 eV per atom, from fcc Sr (space group Fm-3m), Cl₂ molecules and F₂ molecules.", "Magnetism: no moments.", "r²SCAN had relaxed the crystal to 19.78 Å³ per atom.", "Band gap (PBE0): 8.11 eV, direct, at Γ. On this structure r²SCAN's gap is 6.53 eV, and direct."]}, "run_times": {"this_calculation": ["r²SCAN single point, 4 runs (6 atoms): from 5 s (72 k-points, spin-polarised) to 7 s (384 k-points) on 4 vCPUs (Intel Xeon), summing to 23 s.", "r²SCAN relaxation (6 atoms, 72 k-points, 5 steps): 7 s on 4 vCPUs (Intel Xeon).", "PBE0 relaxation (6 atoms, 32 k-points, 5 steps): 31 s on 16 vCPUs (Intel Xeon).", "r²SCAN single point with band energies, 2 runs (6 atoms, 72 k-points): 3 s (bands at 3 k-points) and 6 s (bands at 66 k-points) on 4 vCPUs (Intel Xeon).", "PBE0 single point (6 atoms, 75 k-points): 6 s on 16 vCPUs (AMD EPYC).", "Together these used 12 vCPU-minutes."]}}